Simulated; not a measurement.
{"formula": "SrP3", "space_group": "C2/m", "property": "lattice thermal conductivity", "of": {"temperature_K": 300}, "method": {"name": "the phonons' Boltzmann equation with three-phonon, four-phonon and isotope scattering, and wave-like tunnelling between branches, on forces from r²SCAN", "program": "The DFT code, phono3py 4.13 and FourPhonon 1.3, with our own scripts for the force constants", "known_error": "In our test of r²SCAN near 300 K on 44 crystals that are bonded in three dimensions, it lay typically 13% above single crystals' measured values and 50% above polycrystals', and one in ten was off by a factor of 2."}, "notes": ["The conductivity is a mean over directions, for the perfect lattice as it is at 0 K, whether or not that survives to this temperature.", "The force constants were fitted to the forces in 86 randomly displaced supercells, with Born charges found by perturbation theory with r²SCAN.", "The strongest bonds set the cubic forces' share, which says little of a loosely held atom.", "The carriers' medians are weighted by the heat that each mode carries, and that of the free path needn't be the product of the other two. These medians follow whichever modes still carry the heat, so more scattering can raise them.", "Branches are counted from the lowest at each wavevector.", "The phonons' mesh has 490 wavevectors, and a listed mode's share of the heat is that of all its equivalent wavevectors together. The modes nearest Γ also stand for the longer waves that the mesh misses, so their shares, and those of the lowest frequencies, depend on the mesh.", "Tunnelling between branches is in the conductivity, and is left out of the shares of the heat and of the medians.", "The grains' walls are taken to scatter every phonon. The values by axis within one grain have the bulk crystal's tunnelling.", "An element's sites are numbered in the order in which the structure lists them.", "Wavevectors q are in the reciprocal axes of the conventional cell."], "values": {"conductivity_W_per_m_K": 2.8, "conductivity_by_axis_W_per_m_K": {"a": 2.5, "b": 2.8, "c": 2.9}, "principal_conductivities_W_per_m_K": [2.3, 2.8, 3.2], "isotopically_pure_conductivity_W_per_m_K": 2.8, "conductivity_in_100_nm_grains_W_per_m_K": 1.9, "conductivity_by_axis_within_one_100_nm_grain_W_per_m_K": {"a": 1.6, "b": 2.0, "c": 2.0}, "frequency_below_which_heat_is_carried_in_100_nm_grains_cm-1": {"50%": 60, "90%": 128}, "percent_of_heat_by_the_lowest_three_branches_in_100_nm_grains": 66, "lattice_thermal_diffusivity_mm2_per_s": 1.7, "isochoric_heat_capacity_MJ_per_m3_K": 1.63, "heat_carriers": {"median_free_path_nm": 37, "median_speed_km_per_s": 2.9, "median_lifetime_ps": 11, "percent_of_heat_capacity_that_carries_half_the_heat": 0.71}, "frequency_below_which_heat_is_carried_cm-1": {"50%": 47, "90%": 111}, "percent_of_heat_by_frequency_cm-1": {"0 to 20": 6, "20 to 40": 32, "40 to 60": 25, "60 to 80": 17, "80 to 100": 7, "100 to 120": 5, "120 to 140": 2, "140 to 160": 2, "over 160": 4}, "percent_of_heat_by_branch": {"1": 22, "2": 28, "3": 25, "4": 4, "5": 3, "6": 1, "7 to 48": 17}, "modes_that_carry_the_most_heat": [{"branch": 3, "at": "q = (0, 1/7, 0)", "equivalent_wavevectors": 2, "frequency_cm-1": 36, "speed_km_per_s": 5.4, "lifetime_ps": 39, "percent_of_heat": 4.2}, {"branch": 3, "at": "q = (0, 0, 1/7)", "equivalent_wavevectors": 2, "frequency_cm-1": 31, "speed_km_per_s": 5.4, "lifetime_ps": 41, "percent_of_heat": 3.5}, {"branch": 2, "at": "q = (0, 1/7, 1/7)", "equivalent_wavevectors": 4, "frequency_cm-1": 28, "speed_km_per_s": 3.1, "lifetime_ps": 48, "percent_of_heat": 2.7}, {"branch": 1, "at": "q = (1/5, 0, 0)", "equivalent_wavevectors": 2, "frequency_cm-1": 15, "speed_km_per_s": 2.6, "lifetime_ps": 110, "percent_of_heat": 2.3}, {"branch": 3, "at": "q = (1/5, 0, −1/7)", "equivalent_wavevectors": 2, "frequency_cm-1": 34, "speed_km_per_s": 4.6, "lifetime_ps": 35, "percent_of_heat": 2.3}, {"branch": 3, "at": "q = (1/5, 1/7, 0)", "equivalent_wavevectors": 4, "frequency_cm-1": 47, "speed_km_per_s": 5.2, "lifetime_ps": 14, "percent_of_heat": 2.2}, {"branch": 3, "at": "q = (1/5, 0, 0)", "equivalent_wavevectors": 2, "frequency_cm-1": 32, "speed_km_per_s": 5.3, "lifetime_ps": 24, "percent_of_heat": 2.1}, {"branch": 2, "at": "q = (1/5, 1/7, 0)", "equivalent_wavevectors": 4, "frequency_cm-1": 30, "speed_km_per_s": 3.2, "lifetime_ps": 30, "percent_of_heat": 1.9}], "heat_capacity_weighted_anharmonic_linewidth_percent_of_frequency": 1.4, "cubic_forces_at_classical_thermal_displacements_percent_of_harmonic": 18, "four_phonon_percent_of_heat_carrying_phonons_scattering": 9, "tunnelling_percent_of_conductivity": 5}, "structure": {"cell": {"a": 11.533, "b": 7.442, "c": 8.612, "beta": 103.82}, "sites": [["Sr", "4i", 0.0423, 0, 0.2401], ["Sr", "4i", 0.2933, 0, 0.7234], ["P", "4i", 0.3275, 0, 0.3396], ["P", "4i", 0.4154, 0, 0.1338], ["P", "8j", 0.0976, 0.263, 0.5235], ["P", "8j", 0.1513, 0.2476, 0.987]], "relaxed_in": "r²SCAN", "starting_structure": "a calculated one from the Materials Project"}, "ground_state": {"method": "r²SCAN", "program": "dft", "energy_above_hull_meV_per_atom": 0, "magnetic_order": "none"}, "notes_on_the_results": {"notes": ["The direction of the lowest principal value lies 23° from a.", "The conductivity would be 9% higher without four-phonon scattering, and unchanged in the relaxation-time approximation.", "Our own correction for the longest sound waves, which phono3py's mesh samples poorly, gives 14% of the conductivity.", "Tunnelling isn't calculated again for the mean values without four-phonon scattering, with one isotope of each element and in grains, but is held at 0.15 W/(m K).", "By the fitted force constants, the lowest optical mode at Γ is 68 cm⁻¹, with 57% of its kinetic energy on Sr (46% on Sr2 and 11% on Sr1) and 43% on P (34% on P3); and the lowest mode of the waves that double the cell, at q = (0, 0, 1/2), is 46 cm⁻¹, with 62% of its kinetic energy on Sr (38% on Sr2 and 24% on Sr1) and 38% on P (23% on P3 and 10% on P4).", "A separate calculation of its harmonic spectrum, by frozen waves, found no imaginary mode at its own wavevectors.", "The remaining notes are on the crystal's structure and ground state.", "At its size, the gap in r²SCAN is typically 20 to 40% too narrow, by our tests, and can be under half the real one."]}, "run_times": {"this_property": ["Drawing of randomly displaced supercells: 3 s on 4 vCPUs (AMD EPYC).", "r²SCAN single point, 90 runs: from 8 s (48 atoms, 6 k-points) to 32 s (80 atoms, 2×2×2 k-mesh) on 16 vCPUs (AMD EPYC), summing to 24 min.", "r²SCAN DFPT permittivity and Born charges with their ground state (16 atoms, 128 k-points, further k-points of its own for the field's response): 4.1 min on 16 vCPUs (AMD EPYC).", "phono3py and FourPhonon, phonon Boltzmann transport with three-phonon scattering and randomly sampled four-phonon processes, after a fit of force constants to given forces (16 atoms, 490 three-phonon q-points): 6.8 min on 16 vCPUs (AMD EPYC).", "Together these used 9.3 vCPU-hours."]}}